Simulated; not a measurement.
{"formula": "Li2CaCu2As2", "space_group": "R-3m", "property": "relaxed structure and formation energy", "method": {"name": "r²SCAN", "program": "dft", "known_error": "On compounds other than oxides and halides in our tests, it missed measured formation enthalpies by 0.06 eV per atom and volumes by 1.6% on average. Its competing phases and elements may have used any of our builds. Put on one zero, their energies agreed within 0.13 meV per atom in nine of ten, but about one magnetic run in fifty ended in another state."}, "notes": ["A learned potential took the relaxation's first steps, and DFT finished it. No distortion of lower symmetry was looked for, except any that an order of spins or orbitals brings, so the crystal may be unstable against one.", "The hull is built from a list of measured and predicted phases of these elements, in the same method. Most of those were relaxed by a learned potential and then loosely by DFT, which in a few left the potential's cell as it was.", "In our tests the cohesive energies of 22 transition metals missed by 0.4 eV per atom on average, and a compound carries its elements' errors in proportion.", "The states at the Fermi level are averaged over about 0.1 eV.", "The formation energy is relative to bcc Li, fcc Ca, fcc Cu and black As (not its usual form).", "Our list of phases has no other structure of this formula, so none was compared."], "values": {"formation_energy_eV_per_atom": -0.752, "energy_above_hull_meV_per_atom": 0, "cohesive_energy_eV_per_atom": 3.43, "band_gap_eV": 0.0, "states_at_fermi_level_per_eV_per_atom": 0.12, "unenhanced_sommerfeld_coefficient_mJ_per_K2_per_mol_of_atoms": 0.28, "density_g_per_cm3": 4.67, "volume_Å3_per_atom": 16.81, "magnetic_order": "none", "dimensions_of_bonding": 3, "is_polar": false, "nearest_neighbours_Å": {"Cu–As": 2.4, "Li–Cu": 2.65, "Ca–As": 3.11}, "neighbours": {"Li": "3 Cu at 2.65 Å, 4 As (1 at 2.66 and 3 at 2.71 Å), 3 Li at 2.77 Å and 1 Ca at 3.25 Å [LiAs₄ tetrahedron, angles 100 to 118°]", "Ca": "6 As at 3.11 Å, 6 Cu at 3.20 Å and 2 Li at 3.25 Å [CaAs₆ octahedron, angles 84 to 96°]", "Cu": "3 As at 2.40 Å and 3 Li at 2.65 Å", "As": "3 Cu at 2.40 Å, 4 Li (1 at 2.66 and 3 at 2.71 Å) and 3 Ca at 3.11 Å"}, "shortest_distances_of_other_pairs_Å": {"Cu–Cu": 3.64}, "lowest_mixture_of_other_formulas": [{"formula": "Li2CuAs", "space_group": "P6_3/mmc", "share_of_atoms": 0.571, "formation_energy_eV_per_atom": -0.59, "structure_is_from": "the Materials Project"}, {"formula": "CaCuAs", "space_group": "P6_3/mmc", "share_of_atoms": 0.429, "formation_energy_eV_per_atom": -0.946, "structure_is_from": "the Materials Project"}], "energy_above_that_mixture_meV_per_atom": -9}, "structure": {"cell": {"a": 4.15, "c": 23.674}, "sites": [["Li", "6c", 0, 0, 0.1374], ["Ca", "3a", 0, 0, 0], ["Cu", "6c", 0, 0, 0.4231], ["As", "6c", 0, 0, 0.2499]], "relaxed_in": "r²SCAN", "before_relaxation": {"source": "a calculated one from the Alexandria database", "space_group": "R-3m", "cell": {"a": 4.184, "c": 23.721}, "sites": [["Li", "6c", 0, 0, 0.1381], ["Ca", "3a", 0, 0, 0], ["Cu", "6c", 0, 0, 0.4246], ["As", "6c", 0, 0, 0.2505]]}}, "notes_on_the_results": {"notes": ["Through its 4 As, Li shares a face with 1 Ca, edges with 3 Li and 3 Cu, and corners with 6 Li (Li–As–Li 100°), 9 Ca and 6 Cu. Through its 6 As, Ca shares faces with 2 Li, edges with 6 Ca and 6 Cu, and corners with 18 Li and 6 Cu. Through its 3 As, Cu shares edges with 3 Li and 3 Ca, and corners with 6 Li, 3 Ca and 6 Cu (Cu–As–Cu 120°).", "The relaxed crystal is itself among the listed phases, one from Alexandria.", "No moments survive from a start with parallel spins.", "It has no gap, as the valence and conduction bands overlap, by at least 0.29 eV."]}, "run_times": {"relaxation_and_ground_state": ["The learned potential PET-MAD, first guess at the structure, which DFT may not use (7 atoms): 9 s on 4 vCPUs (Intel Xeon).", "r²SCAN single point, 4 runs (7 atoms): from 8 s (100 k-points, spin-polarised) to 20 s (864 k-points) on 4 vCPUs (Intel Xeon), summing to 52 s.", "r²SCAN relaxation (7 atoms, 392 k-points, 6 steps): 31 s on 4 vCPUs (Intel Xeon).", "r²SCAN single point with band energies, 3 runs (7 atoms, 400 k-points): from 11 s (bands at 31 k-points) to 33 s (bands at 213 k-points) on 4 vCPUs (Intel Xeon), summing to 59 s.", "r²SCAN single point with band energies (7 atoms, 400 k-points, bands at 739 k-points): 12 s on 16 vCPUs (Intel Xeon).", "Together these used 13 vCPU-minutes."]}}